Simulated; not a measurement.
{"formula": "K2ZnBr4", "space_group": "P2_1", "property": "band gap under pressure", "method": {"name": "r²SCAN+rVV10, from cells of slightly less and more volume with the shape and atoms relaxed, at 0 K", "program": "dft", "known_error": "In our tests of r²SCAN on nine mostly stiff crystals without moments, the gap's dE/d ln V was on average 1.0 eV from the measured one and its dE/dP 7 meV per GPa, though a soft crystal's error per GPa can be many times that."}, "notes": ["The remaining notes are on the crystal's structure and ground state.", "The gap of a halide in r²SCAN+rVV10 is typically 25 to 35% too narrow, by our tests."], "caution": "Some of these results are doubtful; see the notes after them.", "values": {"gap_slope_with_pressure_meV_per_GPa": -19.3, "gap_slope_with_log_volume_eV": 0.27, "least_direct_gap_slope_with_log_volume_eV": 0.27, "hydrostatic_bulk_modulus_GPa": 14.3}, "structure": {"cell": {"a": 7.167, "b": 7.399, "c": 8.934, "beta": 108.71}, "sites": [["K", "2a", 0.2124, 0, 0.05], ["K", "2a", 0.2704, -0.0021, 0.571], ["Zn", "2a", 0.2189, 0.5308, 0.7961], ["Br", "2a", 0.0181, 0.2634, 0.7427], ["Br", "2a", 0.0241, 0.2702, 0.2703], ["Br", "2a", 0.4006, 0.5582, 0.073], ["Br", "2a", 0.419, 0.5506, 0.6272]], "relaxed_in": "r²SCAN+rVV10", "starting_structure": "a measured one from the Crystallography Open Database"}, "ground_state": {"method": "r²SCAN+rVV10", "program": "dft", "energy_above_hull_meV_per_atom": 0, "band_gap_eV": 4.34, "magnetic_order": "none"}, "notes_on_the_results": {"notes": ["With 2% less and more volume (steps of 0.02 in ln V), and the shape and atoms relaxed, the pressure changes by +0.30 and −0.27 GPa, which is a bulk modulus of 14.3 GPa. Each 1% of volume changes a by 0.39%, b by 0.39% and c by 0.19%, and the angles too.", "The r²SCAN+rVV10 gap changes by −7 meV when squeezed and by +4 meV when stretched, so dE/d ln V is 0.27 eV and dE/dP is −19.3 meV per GPa.", "The gap stays direct, so the least direct gap has nearly the same slope.", "A slope of under 1 eV in the volume is within the method's error, so even its sign is unsure."]}, "run_times": {"this_property": ["r²SCAN+rVV10 relaxation in a fixed cell, 7 runs (14 atoms, 90 k-points): from 18 s (1 step) to 35 s (4 steps) on 16 vCPUs (AMD EPYC), summing to 3.3 min.", "r²SCAN+rVV10 single point with band energies, 3 runs (14 atoms, 24 k-points, bands at 36 k-points): 11 to 12 s each on 16 vCPUs (AMD EPYC), summing to 34 s.", "Together these used 62 vCPU-minutes."]}}